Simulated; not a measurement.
{"formula": "Cs2UI5Cl", "space_group": "I4mm", "property": "magnetic ground state among collinear orders", "method": {"name": "r²SCAN+U (U = 1 eV on uranium)", "program": "dft", "known_error": "On oxides and halides of Ce and uranium we have tested it on only two measured magnets, which are too few to give its error."}, "notes": ["The moments are spins alone, and a site's is that within a sphere whose radius is about 0.4 of its atom's shortest bond.", "A label such as I1 counts that element's sites, in the structure's order.", "The values with spin–orbit coupling rest on a further run, with no atom moved and the spins started along c. All the others leave it out. A small change in an actinide's spin doesn't show that the coupling matters little.", "The moments on uranium are the spins alone, without the orbital moment, which opposes the spin and is usually as large or larger. The real moments on uranium, and their order, may be quite different, or they may vanish.", "In our tests on UO₂, CeO₂ and CeF₃, the gap in r²SCAN+U was about 1 to 3 eV too narrow (against the measured gaps in Chen and Kaltsoyannis, J. Phys. Chem. C 126, 11426, 2022; Lukens et al., Chemical Science, 2023; and Itoh et al., Journal of Luminescence, 2009).", "With spin–orbit coupling a gap in r²SCAN+U is usually too narrow, so it needn't be nearer the real one than the gap without."], "caution": "Some of these results are doubtful; see the notes after them.", "structure": {"cell": {"a": 8.584, "c": 11.525}, "sites": [["Cs", "4b", 0, 0.5, 0], ["U", "2a", 0, 0, 0.2454], ["I", "2a", 0, 0, 0.5054], ["I", "8c", 0.2502, 0.2502, 0.2508], ["Cl", "2a", 0, 0, 0.0218]], "relaxed_in": "r²SCAN+U (U = 1 eV on uranium)", "starting_structure": "a calculated one from the Alexandria database"}, "values": {"magnetic_order": "antiferromagnetic", "kind_of_order_is_decided_in_this_method": false, "net_moment_μB_per_formula_unit": 0.0, "site_moments_μB": {"U": [1.9, -1.9], "I1": [0.04, -0.04]}, "with_spin_orbit": {"sizes_of_spin_moments_μB": {"U": 1.8}}, "without_it_on_the_same_k_points": {"sizes_of_spin_moments_μB": {"U": 1.9}}, "list_of_orders": [{"order": "the ground state's order (spins opposed in all of the U–U pairs at 8.33 Å and all at 8.41 Å)", "energy_meV_per_magnetic_atom": -0.3}, {"order": "spins opposed in all of the U–U pairs at 8.33 Å and none at 8.41 Å", "energy_meV_per_magnetic_atom": -0.3}, {"order": "spins opposed in half of the U–U pairs at 8.33 Å and half at 8.41 Å", "energy_meV_per_magnetic_atom": -0.1}, {"order": "parallel spins", "energy_meV_per_magnetic_atom": 0}]}, "ground_state": {"method": "r²SCAN+U", "program": "dft", "energy_above_hull_meV_per_atom": 5}, "notes_on_the_results": {"notes": ["By their coarse meshes of k-points, the list's energies can be several meV off.", "The magnetic order is undecided, since the lowest states are too close to rank with confidence. One of them has a net moment of 2.0 μB per formula unit, and the values are for another. Spins are opposed in all of the U–U pairs at 8.37 Å and in none at 8.58 Å. The spins form alternating (001) layers, 5.8 Å apart. With its spins parallel, the net moment is 2.00 μB per formula unit, which counts the spin outside the spheres too. The spins lie 8.3 Å or more apart and hardly couple, so they would be paramagnetic at all but the lowest temperatures.", "This is the lowest state found from six collinear starts. The list's distances and energies, per U, are from rougher runs with fewer k-points, on the structure relaxed from parallel spins. With the full k-points, and relaxed only where that promised a gain, this state lies 0.3 meV per U below parallel spins. Relaxing this order promised next to no gain, so its structure is the one to which the parallel start relaxed. The list leaves out further states, from +0.2 up.", "An order of the f orbitals strains the crystal by up to 0.8%, which is averaged out in the structure that is given.", "The electrons with a U may settle in several states, and this is the lowest that a search found in this cell. The orbitals with a U have less symmetry than the starting structure, and the atoms were free to follow. A run that starts from free atoms' orbitals, with high parallel spins, ends instead in another insulating state. That lies 8 meV per atom above the lowest state that a search of the orbitals finds, with both on a starting guess that a learned potential had relaxed and DFT hadn't."]}}